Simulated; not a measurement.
{"film": "amorphous In–Ga–Zn oxide (In:Ga:Zn = 1:1:2)", "defect": "one added H", "method": "Plane-wave PAW DFT in VASP 6.6.1, with the potentials In_d, Ga_d_GW, Zn, O and H, at 450 eV, in a periodic amorphous cell of about 72 metal atoms, made self-consistent at the one k-point (¼, ¼, ¼). Each run begins with a rough one in PBEsol, which in a charged cell gives a BRMIX warning, as it starts from neutral atoms. Every run is a single point at a structure that r²SCAN relaxed in our DFT code, in a cell that a learned potential had quenched. A defect's structure is a minimum from a search about one site. It needn't be the lowest there, nor its charge the stable one. The cell has one defect for about 100 O, and a uniform background cancels any charge. Its O are matched to the perfect film's by the least movement, which also names any vacant site, and a distance from the defect is from the nearest of that site and its H. r²SCAN and LAK are meta-GGAs, and HSE06 is a screened hybrid. A shift is a core electron's binding energy, as XPS sees it, less its element's mean in the perfect cell. An initial-state shift has no hole, and is that of the depth of r²SCAN's 1s level, for the metals too. A shift with the hole comes from the cost in total energy of taking an electron from one atom's O 1s, In 3d, Ga 2p or Zn 2p shell and out of the cell, while the valence electrons relax, without spin, and the atoms and the other core electrons are held. That cost less the 1s level's depth is set against its mean over eight O, or two atoms of that metal, drawn at random from the perfect cell, and the difference is added to the initial-state shift. A defect's cell is aligned with the perfect one on the levels of the half of the atoms that lie furthest from the defect. The atoms described are any hydroxyl's O, the nearest metal to any H on metal and, where electrons are trapped, the nearby metal or pair of metals whose spheres gain most s electrons in r²SCAN. Beside an H, those must also match the metals that hold the electrons in our DFT code. If that leaves no O or no metal, the most changed one is added, which is that within 4 Å whose 1s level the defect moves most, up or down. In, Ga and Zn count as bonded to O within 2.65, 2.35 and 2.5 Å, and to H within 2.45, 2.2 and 2.25, and H to O within 1.3.", "film's_making": "The film is modelled by 8 cubic, periodic and stoichiometric cells of 162 atoms, with no surface and no hydrogen of their own. A learned potential cooled each from a melt, at 30 K/ps from 1,900 to 700 K, at no pressure. Most compositions were cooled more slowly, but those like this one then tend to crystallise. r²SCAN relaxed the cells to zero pressure, though a cube keeps a shear stress of about 1 GPa, and aged them: it put a vacancy (neutral, and +2) or a proton at each O, or a hydride beside each metal atom, relaxed, undid that and relaxed again, and kept any form that was over 0.04 eV lower with no O–O or metal–metal bond. A wider search can still find lower ones. A sputtered or ALD film isn't made so, and its structure may differ.", "known_errors": "An initial-state shift can have the wrong sign beside a defect: in our first 450 or so defects, r²SCAN's hole added 0.4 to 1.0 eV at a hydroxyl, and took 0.3 to 1.0 eV from a metal with trapped electrons, 0.2 ± 0.1 from a hydride's metal and 0.1 ± 0.2 from an O beside a vacancy. Beside a charged defect that was alone, with no free carriers, the shifts would be roughly 0.2 eV higher for each positive charge and lower for each negative one, which can be 100% of them, and that isn't added. The few drawn atoms leave the zero of the shifts with a hole unsure by about 0.04 eV, or 8% of a shift of 0.5 eV. In five defects' cells, a cutoff of 600 eV or four k-points moved r²SCAN's shifts by at most 0.01 eV, or 2% of their mean size. Between gases, such shifts were within about 5% of those of PySCF with all electrons, though each metal had only two or three gases. No larger cell was tried, and no second code has repeated a film.", "lab_check": "Against hydroxyls' measured O 1s shifts in eight crystalline hydroxides and oxyhydroxides, r²SCAN's were 14% (0.16 eV) off on average, mostly too small, which passes our bar of 25%. LAK's and HSE06's were 12% off. In amorphous InGaZnO₄, ZnGa₂O₄ and ZnAl₂O₄, seven separations of O 1s from a metal's line, less the same in that metal's own oxide, were 92% (0.23 eV) off in r²SCAN, which misses that bar, though the sources themselves scatter by 0.1 to 0.3 eV. The shifts of metal–metal bonds in GaSe and InSe had the right sign and were 33% too small, but are too few for a test. No shift at a vacancy or a hydride was checked.", "series": "XPS shifts: added H atoms in amorphous In–Ga–Zn oxide (In:Ga:Zn = 1:1:2)", "cell": {"name": "cell 4, site 83", "atoms_with_no_defect": "In18 Ga18 Zn36 O90", "side_Å": 12.73, "film's_density_g/cm³": 5.67}, "charge": "+1", "hydrogen_is": "a hydroxyl", "atoms_within_4_Å_of_the_defect_or_described_below,_by_their_numbers_in_this_cell,_xyz_in_Å": "H 162: 0.00 0.00 0.00; O 88: 0.55 -0.02 -0.80; Ga 23: 1.92 -1.34 -0.61; Zn 64: 0.79 1.82 -1.54; O 75: -0.71 1.42 2.06; O 151: -2.34 1.37 -0.64; O 80: 2.07 -1.64 1.16; Ga 33: -2.29 1.89 1.10; O 78: -1.39 -2.97 -0.39; In 10: -0.55 -2.43 -2.17; O 119: 1.38 -2.83 -1.55; In 9: 1.15 2.01 2.70; O 83: -2.07 -0.93 -2.75; Ga 25: -3.22 0.09 -1.65; O 105: 2.31 2.60 1.14; O 93: -0.10 1.53 -3.39; O 131: -2.78 -1.76 1.87; Zn 46: 2.99 -0.51 2.35; O 132: 3.47 -0.92 -1.43; O 92: 0.38 3.71 -1.27; Ga 21: -3.05 -2.53 0.22; O 112: 2.69 1.98 -2.18", "atoms": [{"line": "O 1s of atom 88", "is": "a hydroxyl's O", "neighbours_(and_how_many_O_each_metal_has)": "Ga at 1.91 Å (4 O), Zn at 2.00 Å (4 O); H at 0.968 Å", "from_the_defect_Å": 0.97, "in_the_perfect_film": "Ga at 1.82 Å (4 O), Zn at 1.93 Å (4 O), In at 2.29 Å (6 O)", "moved_from_there_Å": 0.46, "initial-state_shift_in_r²SCAN_eV": 1.44, "of_which_the_change_from_the_perfect_film_eV": 1.82, "shift_with_the_hole_eV": {"r²SCAN": 2.29, "LAK": 2.43, "HSE06": 2.35}}, {"line": "Ga 2p of atom 23", "is": "the most changed metal within 4 Å", "neighbours": "O at 1.80, 1.80, 1.85 and 1.91 Å; nearest metal Zn at 2.98 Å", "from_the_defect_Å": 2.42, "in_the_perfect_film": "O at 1.82, 1.82, 1.83 and 1.90 Å; nearest metal In at 2.90 Å", "moved_from_there_Å": 0.11, "initial-state_shift_in_r²SCAN_eV": 0.07, "of_which_the_change_from_the_perfect_film_eV": 0.43, "shift_with_the_hole_eV": {"r²SCAN": 0.17, "LAK": 0.14, "HSE06": 0.19}}], "other_atoms_within_4_Å": {"columns": "the atom (and its neighbours), its distance from the defect in Å, its initial-state shift in r²SCAN, and the change in that from the perfect film, in eV", "rows": ["Zn 64 (4 O) 2.51 0.34 0.14", "O 75 (InGa2) 2.60 0.92 0.14", "O 151 (Ga2Zn) 2.78 0.24 0.09", "O 80 (GaZn2) 2.89 0.01 0.09", "Ga 33 (4 O) 3.16 0.49 0.00", "O 78 (InGaZn) 3.31 0.00 0.17", "In 10 (5 O, was 6 O) 3.31 0.03 0.26", "O 119 (In2Ga) 3.51 0.00 0.27", "In 9 (4 O) 3.56 0.44 -0.03", "O 83 (InGa2Zn) 3.56 0.83 0.04", "Ga 25 (4 O) 3.62 0.30 0.02", "O 105 (InGaZn) 3.66 0.32 -0.04", "O 93 (InGaZn2) 3.72 0.39 0.01", "O 131 (InGaZn) 3.79 -0.40 0.01", "Zn 46 (4 O) 3.84 0.01 -0.16", "O 132 (InGaZn) 3.86 -0.12 0.10", "O 92 (In2Zn2) 3.93 0.05 0.02", "Ga 21 (4 O) 3.97 -0.31 0.02", "O 112 (In2Zn2) 3.99 -0.04 0.12"]}, "initial-state_shifts_in_r²SCAN_of_the_cell's_89_O_other_than_a_hydroxyl's": {"mean_change_from_the_perfect_film_of_the_12_within_4_Å_eV": 0.09, "greatest_eV": {"here": 0.92, "at_the_same_sites_in_the_perfect_film": 0.8}, "number_over_+0.8_eV": {"here": 2, "at_the_same_sites_in_the_perfect_film": 0}}, "rough_addition_to_the_shifts_beside_the_defect_if_it_were_alone,_with_no_background_or_free_carriers,_as_a_point_charge_in_the_film's_calculated_static_permittivity_eV": 0.23, "mean_seconds_for_one_hole_on_16_vCPUs,_with_the_last_two_starting_from_r²SCAN's_orbitals": {"the start in PBEsol": 280, "r²SCAN": 426, "LAK": 468, "HSE06": 2763}, "run_times": ["r²SCAN ground state, with core levels and field gradients, in VASP, 2 runs (162 to 163 atoms): 591 to 636 s each on 16 vCPUs (Intel Xeon).", "single points with a core hole in r²SCAN, then LAK, then HSE06, in VASP, 2 runs (163 atoms): 2,600 to 5,278 s each on 16 vCPUs (AMD EPYC).", "LAK ground state, with core levels and field gradients, in VASP (163 atoms): 608 s on 16 vCPUs (AMD EPYC).", "HSE06 ground state, with core levels and field gradients, in VASP (163 atoms): 2,549 s on 16 vCPUs (AMD EPYC)."]}